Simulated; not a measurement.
{"formula": "C12H17N3O2S", "space_group": "Pc", "property": "effective masses", "method": {"name": "r²SCAN+rVV10 without spin–orbit coupling or phonons, as the bare bands' conductivity masses, averaged over each edge's carriers at 300 K", "program": "The DFT code and BoltzTraP2 26.3.1"}, "notes": ["A carrier's mass is the harmonic mean over directions.", "The distance to the next band is the least at one k-point, among the states within 0.1 eV of the edge.", "A density-of-states mass gives the effective density of states at 300 K, and can lie under the conductivity mass where a band isn't parabolic.", "Values are capped at 50 mₑ. A heavier mass is only rough, and the interpolation's noise can make it far too light.", "Coordinates of k are in the reciprocal axes of the conventional cell.", "The remaining notes are on the crystal's structure and ground state.", "In a crystal of molecules, the gap in r²SCAN+rVV10 was typically 35 to 45% narrower than by G₀W₀ in our tests."], "caution": "Some of these results are doubtful; see the notes after them.", "structure": {"cell": {"a": 8.549, "b": 7.968, "c": 9.889, "beta": 103.14}, "sites": [["C", "2a", 0, -0.0022, 0], ["C", "2a", 0.0438, 0.3131, 0.4863], ["C", "2a", 0.0483, 0.1631, 0.9849], ["C", "2a", 0.0884, 0.1365, 0.4651], ["C", "2a", 0.1268, 0.3977, 0.6169], ["C", "2a", 0.1848, 0.192, 0.9352], ["C", "2a", 0.2221, 0.1033, 0.409], ["C", "2a", 0.2716, 0.0609, 0.8949], ["C", "2a", 0.4152, 0.2147, 0.2941], ["C", "2a", 0.5853, 0.1827, 0.6768], ["C", "2a", 0.6244, 0.3395, 0.6046], ["C", "2a", 0.7509, 0.3891, 0.1822], ["H", "2a", 0.0949, 0.5299, 0.618], ["H", "2a", 0.0936, 0.3348, 0.7045], ["H", "2a", 0.2571, 0.385, 0.632], ["H", "2a", 0.2255, 0.32, 0.9278], ["H", "2a", 0.3765, 0.0865, 0.8549], ["H", "2a", 0.3645, 0.1471, 0.1981], ["H", "2a", 0.4531, 0.3393, 0.2699], ["H", "2a", 0.5188, 0.1461, 0.3543], ["H", "2a", 0.5153, 0.4064, 0.5541], ["H", "2a", 0.5197, 0.093, 0.6015], ["H", "2a", 0.5119, 0.2145, 0.75], ["H", "2a", 0.6891, 0.308, 0.5245], ["H", "2a", 0.6948, 0.1211, 0.7338], ["H", "2a", 0.783, 0.4031, 0.7981], ["H", "2a", 0.8034, 0.0635, 0.0504], ["H", "2a", 0.8847, 0.1864, 0.2702], ["H", "2a", 0.9778, 0.2657, 0.0113], ["O", "2a", 0.296, 0.241, 0.3724], ["O", "2a", 0.8685, 0.0397, 0.5487], ["N", "2a", 0.7236, 0.4506, 0.7053], ["N", "2a", 0.86, 0.3094, 0.2828], ["N", "2a", 0.9367, 0.3945, 0.3988], ["S", "2a", 0.6564, 0.2828, 0.0384]], "relaxed_in": "r²SCAN+rVV10", "starting_structure": "a measured one from the Crystallography Open Database"}, "values": {"electron_mass_mₑ": 4.2, "electron_masses_by_direction_mₑ": {"at 4° from the normal to the ab plane": 2.6, "along b": 5.3, "at 4° from a": 7.6}, "electron_density_of_states_mass_mₑ": 3.6, "effective_density_of_conduction_states_at_300_K_per_cm3": 1.7e+20, "conduction_bottom_at": "zone-boundary point k = (0.5, 0.5, 0)", "distance_to_the_next_conduction_band_eV": 0.08, "hole_mass_mₑ": 11, "hole_masses_by_direction_mₑ": {"at 19° from [10−1]": 5.5, "at 10° from [101]": 12, "along b": "over 50"}, "hole_density_of_states_mass_mₑ": 12, "effective_density_of_valence_states_at_300_K_per_cm3": 1e+21, "valence_top_at": "near k = (0.37, 0.5, −0.16)", "distance_to_the_next_valence_band_eV": 0.0}, "ground_state": {"method": "r²SCAN+rVV10", "program": "dft", "energy_above_hull_meV_per_atom": 205, "magnetic_order": "none"}, "notes_on_the_results": {"notes": ["The valence band comes within 0.02 eV of its top at the zone-boundary point k = (0.5, 0.5, 0) too.", "Holes, whose edge lies at a point near k = (0.37, 0.5, −0.16): 5.49 mₑ at 19° from [10−1], 12.1 at 10° from [101] and 100 along b, with a harmonic mean of 10.9. Their band comes within 0.02 eV of that edge at the zone-boundary point k = (0.5, 0.5, 0), where the gap counts as direct. Their density-of-states mass, with all bands and valleys, is 11.7 mₑ. At the edge's own wavevector, the next band lies 0.07 eV lower. Among the states within 0.1 eV of the edge, that vertical distance falls to zero.", "A check of the slopes at some points suggests that the interpolation makes the holes about 9% too heavy.", "The remaining notes are on the crystal's structure and ground state.", "Its volume ends 6% smaller than in the measured structure from which it began. The calculation leaves out thermal and zero-point expansion."], "on_the_method": {"known_error": "We have no test on crystals of molecules or on bands as narrow as its electrons' and holes', whose masses depend strongly on the functional, and whose real carriers often hop as small polarons."}}, "run_times": {"this_property": ["r²SCAN+rVV10 single point with band energies, 6 runs (70 atoms, 18 k-points): from 25 s (bands at 1 k-point) to 2.6 min (bands at 320 k-points) on 16 vCPUs, summing to 8.1 min.", "BoltzTraP2, band interpolation and Boltzmann transport (70 atoms, 10 bands, 327 irreducible k-points): 5 s on 4 vCPUs (Intel Xeon).", "Together these used 2.2 vCPU-hours."]}}